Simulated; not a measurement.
{"formula": "PuAl4", "space_group": "Imma", "property": "magnetic ground state among collinear orders", "method": {"name": "r²SCAN", "program": "dft", "known_error": "On compounds of Ce, Yb and the actinides in our tests, it told rightly whether a magnet has a net moment or is an antiferromagnet in 29 of 41, and gave moments to 30 of 43 that have no magnetic order."}, "notes": ["The moments are spins alone, and a site's is that within a sphere whose radius is about 0.4 of its atom's shortest bond.", "The values with spin–orbit coupling rest on a further run, with no atom moved and the spins started along c. All the others leave it out.", "A partly filled 5f shell has several states in r²SCAN, and a calculation can end in one that is up to 0.1 eV per atom above the lowest, with another gap and another ranking of the magnetic orders. In our tests, r²SCAN's volumes for metals with moments on plutonium ran from 6% too small to 10% too large.", "The moments on plutonium are the spins alone, without the orbital moment, which opposes the spin and is usually as large or larger. The real moments on plutonium, and their order, may be quite different, and in many such metals they vanish. With five 5f electrons plutonium's real moment is about 1 μB at most, and with six it is zero, so a larger spin here doesn't mean a larger real moment.", "The fillings of the 5f orbitals in these states weren't compared, so some of the difference between them may not be a coupling of the spins.", "DFT can miss strong correlation in the 5f bands of plutonium, so the real states at the Fermi level may be quite different.", "r²SCAN can give a metal moments that are too large, or that the real one lacks, and can choose the wrong order."], "caution": "Some of these results are doubtful; see the notes after them.", "values": {"magnetic_order": "antiferromagnetic", "kind_of_order_is_decided_in_this_method": true, "net_moment_μB_per_formula_unit": 0.0, "site_moments_μB": {"Pu": [4.97, -4.97]}, "with_spin_orbit": {"sizes_of_spin_moments_μB": {"Pu": 4.72}}, "without_it_on_the_same_k_points": {"sizes_of_spin_moments_μB": {"Pu": 4.97}}, "list_of_orders": [{"order": "the ground state's order (spins opposed in half of the Pu–Pu pairs at 4.37 Å and 3/4 at 4.39 Å)", "energy_meV_per_magnetic_atom": -93}, {"order": "spins opposed in all of the Pu–Pu pairs at 4.37 Å and half at 4.39 Å", "energy_meV_per_magnetic_atom": -70}, {"order": "spins opposed in none of the Pu–Pu pairs at 4.37 Å and half at 4.39 Å", "energy_meV_per_magnetic_atom": -61}, {"order": "spins opposed in half of the Pu–Pu pairs at 4.37 Å and all at 4.39 Å", "energy_meV_per_magnetic_atom": -60}, {"order": "parallel spins", "energy_meV_per_magnetic_atom": 0}]}, "structure": {"cell": {"a": 4.385, "b": 6.245, "c": 13.735}, "sites": [["Pu", "4e", 0, 0.25, 0.3882], ["Al", "4a", 0, 0, 0], ["Al", "4e", 0, 0.25, 0.6136], ["Al", "8h", 0, 0.0293, 0.8019]], "relaxed_in": "r²SCAN", "starting_structure": "a calculated one from the Materials Project"}, "ground_state": {"method": "r²SCAN", "program": "dft", "energy_above_hull_meV_per_atom": 2}, "notes_on_the_results": {"notes": ["By their coarse meshes of k-points, the list's energies can be several meV off.", "Learned potentials relaxed some other structures of this formula and put them higher, and DFT didn't calculate them, so one may still be lower.", "Spins are opposed in 2/3 of the Pu–Pu pairs at 4.38 Å and in half at 6.20 Å. The spins form (110) layers 1.8 Å apart, two up and two down.", "This is the lowest state found from nine collinear starts. The list's distances and energies, per Pu, are from rougher runs with fewer k-points, on the structure relaxed from parallel spins. With the two compared states relaxed and with the full k-points, this state lies 95 meV per Pu below parallel spins. The list leaves out further states, from −48 up.", "In its magnetic order, a distortion strains the crystal by up to 0.3% and shifts atoms by up to 0.02 Å, which is averaged out in the structure that is given."]}}